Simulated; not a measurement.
{"property": "core-level binding energies and their shifts (XPS)", "surface": "amorphous HfO₂ with 6.7 OH per nm²", "species": "pyridine (pyridine), adsorbed whole. Its N is bonded to 1 Hf of the surface.", "structure_from": "r²SCAN+rVV10 in our DFT code relaxed it, after a search with a learned potential. It's the lowest structure found in which the adsorbate stays whole, and its reactions, which may lead lower, weren't searched for. In that functional it lies at -1.37 eV from the clean slab and the free adsorbate.", "series": ["Core levels after adsorption of aromatic rings on amorphous HfO₂ with 6.7 OH per nm², changing the ring", "Core levels after adsorption of pyridine on hydroxylated amorphous oxides, changing the oxide", "Core levels after adsorption of pyridine on hydroxylated HfO₂, changing its form and face", "Core levels after adsorption of pyridine on amorphous HfO₂, changing how the surface is ended"], "slab": "The slab was cut from a glass that the learned potential PET-MAD-S 1.6 quenched from the melt, and that r²SCAN+rVV10 relaxed to zero stress. Its lower part is held, and carries three split water molecules. That potential placed the water, and annealed the slab, and r²SCAN+rVV10 then chose among several forms. Here its cell has 63 O, 28 Hf, 19 H, 5 C and N in all, on 1.19 nm², which makes 0.84 of the added species per nm². This is one patch of 1.2 nm² of one glass, whose sites differ from each other and from other patches'.", "definition": "A binding energy is the energy that takes one electron out of that atom's core shell, with the other electrons relaxed and the nuclei held, as in the main line of an X-ray photoelectron spectrum (XPS). It counts from the clean face's vacuum level, with the substrate's own lines held where they are on the clean face, as spectra are aligned in practice. A measured spectrum counts from the sample's Fermi level, and so lies several eV lower, so it's the distances between the lines here, the substrate's included, that compare with one. A shift is this line less the other, so that a positive one is a higher binding energy. Its initial-state part is the change in the depth of the shell's Kohn–Sham level without a hole, and its final-state part is the rest, which is negative where the hole is better screened. Satellites, multiplets and vibrations are left out.", "method": "Plane-wave PAW DFT in VASP 6.6.1, in r²SCAN, HSE06 and PBEsol, all on that one structure, with a cutoff of 450 eV, real-space projectors, Gaussian smearing of 0.05 eV, the Γ point, and the Coulomb kernel cut off across the vacuum. The PAW files are O, Hf_sv_GW, H, C and N_GW. Each energy is the difference of two self-consistent total energies, with and without the hole (ΔSCF). The hole is spherical and has no spin, and the rest of the core is frozen. The runs have no spin. The electron leaves the slab. Our own classical correction turns the thin slab, with a hole in every cell, into a thick solid with one hole. It treats the hole as a charge in a layered dielectric (after Komsa and Pasquarello, Phys. Rev. Lett. 110, 095505, 2013), whose permittivity is the slab's own answer to a field in r²SCAN. With a hole the bands' fillings are held, with few or no empty bands, so VASP's warnings of too few bands and of their order are expected. The energy is minimised until a step gains under 3 meV, or for at most 16 steps (twice, if those still gain over 30), in PBEsol from the ground state's orbitals, and then in each other functional from the last one's. That aims at the state which grows out of the ground state, though where the hole pulls an empty level down, electrons can drift into it. Charges are Bader's, from critic2, and count the hole's own. They're only a rough guide to a shift, since a hole makes its atom's basin swell, and the border between two atoms of one element moves easily. So a species' gain of Bader electrons overstates what the hole draws from the slab, most of all where its atom is bonded to the surface. A bond here is a distance within about 0.4 Å of the sum of two covalent radii.", "scale": "The calculation gives only differences, so each functional is made to match one measured line of each element, which no shift depends on: N 1s at 405.52 eV in NH3 gas (as given by Jana and Herbert, 2023); C 1s at 290.84 eV in CH4 gas (as given by Wang and Chong, 2025); Hf 4f7/2 at 14.2 eV from the Fermi level in hafnium (as given by the X-Ray Data Booklet), with HSE06 made to match r²SCAN on HfCl4 gas instead; O 1s at 539.9 eV in H2O gas (as given by Ozaki et al., 2016). ", "known_errors": "Our lab check was on OH, water and small molecules on oxides, half of them on TiO₂. r²SCAN missed 14 measured shifts between two lines of one element in one sample by 0.30 eV on average, or 11% of their mean size (HSE06 by 0.31 eV and PBEsol by 0.29 eV), and by 1.1 at most, and had the right sign in 14 of the 14 of 0.2 eV or more. It missed 4 distances between lines of unlike elements by 0.34 eV on average, or 0.16% (HSE06 by 0.26 eV and PBEsol by 0.53 eV), and by 0.5 at most. That met our own marks. It had no case like this one, with such a species on this sort of substrate, so these values' errors may be larger. A transition metal's own line in a compound is less sure: r²SCAN missed 6 measured shifts of Ti, Cr, Fe and Co between gases by 0.45 eV on average, or 18% (HSE06 by 0.30 eV). The scale of Hf is set in a metallic crystal, and carries over to other materials less well. On such scales r²SCAN's binding energies of gases were off from measurements by -0.1 to +0.1 eV for Sn, -1.2 to -0.3 eV for Ti, -1.1 to -0.3 eV for Cr, +0.3 to +0.4 eV for Fe and +0.2 to +0.9 eV for Co (at most 0.3%), and no other element was tested. A distance between such a line and another element's has that error too, and shifts between like compounds should be surer. On the molecules by which we chose the PAW files, r²SCAN's shifts differed on average from those of all-electron PySCF, whose whole core relaxes, by 0.04 eV for N (1%; 8 molecules; 0.02 eV in the final-state part alone), 0.05 eV for C (1%; 10 molecules; 0.03 eV in the final-state part alone), 0.04 eV for Hf (2%; 3 molecules; 0.25 eV in the final-state part alone) and 0.03 eV for O (2%; 8 molecules; 0.05 eV in the final-state part alone). In tests on a few insulators and semiconductors, a line moved by 0.03 eV on average and 0.16 at most with the holes twice as far apart, at the same coverage (21 holes, in PBEsol); by 0.03 eV on average and 0.10 at most with a thicker slab (9 holes, in PBEsol); by 0.01 eV on average and 0.08 at most with a finer k-mesh (15 holes, in PBEsol); by 0.03 eV on average and 0.13 at most with a cutoff of 600 eV and exact projectors (9 holes, in r²SCAN). Between our thin slabs of one compound, the distance of the substrate's own lines from each other varies by up to about 0.4 eV (0.7 in SrTiO₃). No shift of a surface species from a free molecule was checked against measurements, and such a one also has the error of the face's vacuum level. The lines are for this coverage, and include the field of the species in the other cells. In three PBEsol tests outside metals, a quarter of the coverage moved a line by 0.14 to 0.37 eV, or 14 to 27% of the species' change to the vacuum level. A line also depends on its structure: bonds 0.02 Å shorter moved one molecule's Hf 4f by 0.22 eV.", "substrate": {"about": "Its own lines are of a hole on one atom near the clean slab's middle, which is only 6 Å under its outermost atoms, moved by their initial-state shifts to the mean of that element's atoms there.", "binding_energy_eV": {"Hf 4f7/2": {"r²SCAN": 20.53, "HSE06": 20.5, "PBEsol": 20.19}, "O 1s": {"r²SCAN": 534.35, "HSE06": 534.35, "PBEsol": 534.51}}, "standard_deviation_of_those_atoms'_levels_in_r²SCAN_eV": {"Hf": 0.2, "O": 0.3}, "electronic_permittivity_in_the_slab's_middle_in_r²SCAN": 4.4, "change_of_the_vacuum_level_from_the_clean_face's_in_r²SCAN_eV": -0.4}, "lines": [{"line": "N 1s", "atom": "N1", "which_is": "N in pyridine, bonded to 2 C, and to Hf of the surface", "atoms_like_it_with_itself": 1, "bond_lengths_ang": {"C": [1.34, 1.34], "surface Hf": [2.52]}, "height_over_the_clean_face's_outermost_heavy_atom_ang": -1.4, "binding_energy_eV": {"r²SCAN": 404.26, "HSE06": 404.35, "PBEsol": 404.27}, "shifts": [{"from": "free pyridine's N bonded to 2 C", "eV": {"r²SCAN": -0.32, "HSE06": -0.26, "PBEsol": -0.41}, "initial-state_part_in_r²SCAN_eV": 1.17, "final-state_part_in_r²SCAN_eV": -1.49}], "in_r²SCAN": {"bader_charge_without_and_with_the_hole_e": [-1.34, -1.2], "species'_gain_of_bader_electrons_with_the_hole": 0.18, "correction_for_the_hole's_images_already_included_eV": 2.69}}, {"line": "C 1s", "atom": "C2", "which_is": "C in pyridine, bonded to H, N and C", "atoms_like_it_with_itself": 2, "bond_lengths_ang": {"H": [1.08], "N": [1.34], "C": [1.39]}, "height_over_the_clean_face's_outermost_heavy_atom_ang": -1.2, "binding_energy_eV": {"r²SCAN": 290.5, "HSE06": 290.61, "PBEsol": 290.44}, "shifts": [{"from": "free pyridine's C bonded to H, N and C", "eV": {"r²SCAN": -0.84, "HSE06": -0.79, "PBEsol": -0.95}, "initial-state_part_in_r²SCAN_eV": 0.5, "final-state_part_in_r²SCAN_eV": -1.34}], "in_r²SCAN": {"bader_charge_without_and_with_the_hole_e": [0.53, -0.71], "species'_gain_of_bader_electrons_with_the_hole": 0.15, "range_of_the_like_atoms'_initial-state_shifts_from_this_one_eV": [0.0, 0.1], "correction_for_the_hole's_images_already_included_eV": 2.72}}, {"line": "C 1s", "atom": "C3", "which_is": "C in pyridine, bonded to H and 2 C", "atoms_like_it_with_itself": 3, "bond_lengths_ang": {"H": [1.08], "C": [1.39, 1.39]}, "height_over_the_clean_face's_outermost_heavy_atom_ang": -0.4, "binding_energy_eV": {"r²SCAN": 289.97, "HSE06": 290.04, "PBEsol": 289.96}, "shifts": [{"from": "free pyridine's C bonded to H and 2 C (the one at 290.70 eV in r²SCAN, 1.39 and 1.39 Å from its heavy neighbours)", "eV": {"r²SCAN": -0.73, "HSE06": -0.7, "PBEsol": -0.84}, "initial-state_part_in_r²SCAN_eV": 0.5, "final-state_part_in_r²SCAN_eV": -1.23}], "in_r²SCAN": {"bader_charge_without_and_with_the_hole_e": [-0.1, -1.26], "species'_gain_of_bader_electrons_with_the_hole": 0.14, "range_of_the_like_atoms'_initial-state_shifts_from_this_one_eV": [-0.01, 0.33], "correction_for_the_hole's_images_already_included_eV": 2.76}}, {"line": "Hf 4f7/2", "atom": "Hf4", "which_is": "surface Hf bonded to 6 O, and to N of the species", "atoms_like_it_with_itself": 1, "bond_lengths_ang": {"O": [2.01, 2.06, 2.07, 2.11, 2.21, 2.3], "species N": [2.52]}, "height_over_the_clean_face's_outermost_heavy_atom_ang": -3.2, "binding_energy_eV": {"r²SCAN": 20.78, "HSE06": 20.77, "PBEsol": 20.42}, "shifts": [{"from": "the substrate's own line", "eV": {"r²SCAN": 0.25, "HSE06": 0.28, "PBEsol": 0.23}, "initial-state_part_in_r²SCAN_eV": 0.19, "final-state_part_in_r²SCAN_eV": 0.06}], "in_r²SCAN": {"bader_charge_without_and_with_the_hole_e": [2.62, 2.76], "correction_for_the_hole's_images_already_included_eV": 2.41}}], "agreement_of_the_functionals": {"shifts_whose_sign_they_agree_on": 4, "shifts_whose_sign_they_disagree_on": 0, "their_mean_span": "0.12 eV, or 23% of the shifts' mean size"}, "clean_face's_top_atoms'_binding_energies_in_r²SCAN_eV": ["Hf bonded to 6 O, 3.3 Å deep: 20.79", "Hf bonded to 7 O, 3.3 Å deep: 20.74"], "structure": {"about": "In Å, with z along the outward normal. The atoms with lines are numbered, and the rest of the species and the slab's nearest atoms follow.", "cell_ang": [[11.045, 0.0, 0.0], [-0.301, 10.819, 0.0], [0.0, 0.0, 24.0]], "atoms": ["N1 0.00 0.00 0.00", "C2 -0.51 1.22 0.21", "C3 0.10 2.17 1.02", "Hf4 -0.89 -1.46 -1.85", "C 1.30 1.84 1.65", "C 1.15 -0.31 0.62", "C 1.82 0.57 1.45", "H 1.81 2.56 2.28", "H -0.34 3.15 1.13", "H -1.42 1.46 -0.31", "H 1.55 -1.30 0.41", "H 2.76 0.27 1.90", "O -1.86 -2.00 -3.54", "O 0.01 0.06 -2.90", "O 1.11 -1.97 -1.74", "O -2.40 -1.82 -0.42", "O -2.29 0.24 -1.98", "O -0.59 -3.71 -2.23", "O -3.82 1.13 0.53", "H -2.51 -2.76 -0.17", "O -0.56 3.05 -2.30", "H -3.48 1.12 1.42", "H -7.18 2.55 0.49", "O -2.94 3.62 -1.23", "O -6.51 1.95 0.17", "H -3.21 3.50 1.92", "H -3.03 3.19 -2.16", "Hf -3.93 -0.34 -1.01", "Hf -1.36 1.48 -3.50", "Hf 1.94 -0.59 -3.12", "Hf -1.17 -3.75 -4.32", "O 3.76 -0.42 -2.01", "H -2.79 5.44 0.46", "O 0.92 -5.64 -1.46", "H -6.03 -1.81 0.36", "Hf 1.61 -3.89 -2.35"]}, "run_times": ["the ground state of a slab in VASP, in PBEsol and then r²SCAN and then HSE06, with its answer to a field (116 atoms): 1,724 s on 16 vCPUs (AMD EPYC).", "a core hole of a slab in VASP, in PBEsol and then r²SCAN and then HSE06, 4 runs (116 atoms): 949 to 1,453 s each on 16 vCPUs (AMD EPYC)."]}